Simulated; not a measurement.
{"step": "MoF5* → MoF4* + F*", "covered_by": "N(CH3)2*, 4 in the cell, or 3.0 a nm²", "face": "Mo₃Si(110)", "about": "Part of a network of reactions for the thermal atomic layer deposition of Mo3Si on itself. The slab was cut from the crystal at rev-vdW-DF2's lattice (a = 4.891 Å), and is 6.7 Å thick, with its lowest 44% of atoms held and Si outermost. In rev-vdW-DF2 it had the lowest surface energy of 15 endings of 5 low-index faces that aren't polar, each in its smallest cell, at chemical potentials midway between those of the film's equilibria with its two neighbouring solids. In rev-vdW-DF2's tests of this slab with Cl, CO and an adatom, a finer k-mesh than the energies' moved an energy of adsorption by up to 0.008 eV (0.5%), a wider cell (where the site was the same) by 0.005 eV (0.3%), and more held layers by 0.05 eV (3.1%), where the percentages are of those energies' mean size.", "method": "Plane-wave PAW DFT in our DFT code. rev-vdW-DF2 made the structures and vibrations, from starts that learned potentials proposed, and r²SCAN+rVV10, optB88-vdW and RPBE are single points on those structures. optB88-vdW is close kin to rev-vdW-DF2, so their agreement shows little. RPBE has no dispersion, so it binds large fragments too weakly, to the slab and to each other. A star marks what is adsorbed. Energies are electronic, with no zero-point energy unless they say so. PET-MAD ran with D3 dispersion. The slab is Mo48Si24, with its lowest 32 atoms held, in a cell of 1.35 nm² by 22.5 Å, with a dipole correction. Its k-mesh is 2×2 shifted for structures and 3×3 shifted for energies, which are extrapolated from a Gaussian smearing of 0.2 eV. Each energy had a search for lower electronic states. rev-vdW-DF2's also tested for a magnet, and the other methods have spin only where it found one. In a bond or a structure the slab's atoms are marked (s) and the layer's (l), and z is from the slab's highest atom under the layer alone. Atoms count as bonded within 1.22 times the sum of their covalent radii plus 0.1 Å, and hollows of different stacking aren't told apart. Wavenumbers are with the slab held still, so by the reduced mass the stretch of a bond to one of its atoms is too low, by up to about half where that atom is much the lighter. The layer is held still too, so the stretch of a heavy atom's bond to one of its light atoms can be several times too low. The layer's copies are spectators, and whatever the equation names is added to them. Every structure has that same count, which stay whole on the slab but are arranged anew, and its energy is taken against the layer alone, as its own search arranged it, which needn't be the lowest way. What is added can squeeze the spectators into the rest of a small cell, which can cost more than on a wide face at this coverage. Only a metal atom that is added, bare or in a complex, may bond to spectators, and not if one of its ligands is their like. Any other bond to one counts as another species, and so as another step. Whether such a layer would form, or last at a process's temperature, isn't tested here. Each reactant and product is at its lowest found, in a cell of its own with the whole layer. But MoF5* was sought by landing the free molecule, so a lower form may lie behind a barrier. A path may pass through such a form, and the values still count from the given one.", "the_layer_alone_in_rev-vdW-DF2": {"copies_by_their_bonds": {"N to 1 Mo and 1 Si": 4}}, "search": "The learned potential PET-MAD began 18 scans and 40 guesses with the bonds half made, tried tops in 64 further arrangements of the spectators, and refined the lowest. DFT tried 1 of its lowest paths, and a lower one may exist. Moves between sites, of the spectators too, are taken to be faster than the step.", "known_errors": ["Against 15 barriers of small molecules on Ru, Rh, Ir and NiAl, derived from measurements (three are those of functionals that match molecular beams, one of them RPBE), the mean absolute error was 0.41 eV (46% of the mean size) in rev-vdW-DF2, 0.50 (55%) in r²SCAN+rVV10, 0.35 (39%) in optB88-vdW and 0.16 (18%) in RPBE. On average rev-vdW-DF2 put the 7 from the gas 0.56 eV (77%) too low, the 5 splittings on the surface 0.29 eV (31%) too low and the 3 recombinations 0.28 eV (22%) too high. In rev-vdW-DF2, 29 differences between them of over 0.2 eV (0.87 on average) were 58% off, and 86% had the right sign. So rev-vdW-DF2 missed our pass mark (0.2 eV and 25%, with differences under 50% off and 85% right in sign). RPBE met it. Trends between faces are barely tested. No measured case had a halogen, a precursor or a large ligand, or was on Mo or a silicide.", "In all 26 whole reactions that were checked against tabulated enthalpies (of metal halides, carbonyls and RuO₄), all four methods put the way from the gaseous precursor to the film too far uphill, by a mean 1.6 to 1.9 eV a molecule (47% to 57% of the mean size). Their spread doesn't show this error, and how it's shared among the steps is unknown.", "That check is of clean faces. Among spectators only two values were checked, water's binding among O on Ru and CO's barrier to burning among O on Rh (with 0.44 of a layer, against the measured 0.5), and the mean absolute error was 0.18 eV (20% of the mean size) in rev-vdW-DF2, 0.33 (37%) in r²SCAN+rVV10, 0.18 (21%) in optB88-vdW and 0.27 (30%) in RPBE. These are too few for a pass.", "A lower arrangement may exist. A fragment that is no step's reactant has seldom had such a start.", "Of 161 random states and tops on covered faces, a search twice as long from another seed found one lower by over 0.1 eV for 29 (18%), by 1.12 eV at most, and only a higher one for 25. It found one for 1 of the 2 that had none.", "In 14 random cases with no spin in the narrower cells, VASP's r²SCAN+rVV10 gave the saddles' heights over their two ends within 0.008 eV of this program's on average (1.0% of their mean size), and 0.04 eV at worst."], "outcome": "The top is a saddle that was converged on DFT's forces, with a negative curvature along its mode. DFT relaxations from its two sides gave the structures before and after it. Those could stop at 0.05 eV/Å, so either may be a shelf and no true minimum.", "top_above_the_reactants_eV": {"covered": {"rev-vdW-DF2": 0.25, "r²SCAN+rVV10": 0.48, "optB88-vdW": 0.23, "RPBE": 0.19, "range": "0.29 eV, 101% of their mean size (0.25 eV without RPBE)"}, "clean": {"rev-vdW-DF2": 0.21, "r²SCAN+rVV10": 0.23, "optB88-vdW": 0.21, "RPBE": 0.12}}, "top_above_the_free_molecule_eV": {"covered": {"rev-vdW-DF2": -2.28, "r²SCAN+rVV10": -2.45, "optB88-vdW": -2.47, "RPBE": -0.68, "range": "1.79 eV, 91% of their mean size (0.19 eV without RPBE)", "signs": "agree"}, "clean": {"rev-vdW-DF2": -2.69, "r²SCAN+rVV10": -2.9, "optB88-vdW": -2.7, "RPBE": -1.36}}, "rise_of_the_top_from_the_clean_face_eV": {"rev-vdW-DF2": 0.41, "r²SCAN+rVV10": 0.45, "optB88-vdW": 0.22, "RPBE": 0.69, "range": "0.47 eV, 106% of their mean size (0.23 eV without RPBE)", "signs": "agree"}, "entrance": "PET-MAD pressed the molecule through the layer onto the slab and lifted it off in several ways, and DFT relaxed only the highest point of the lowest one or two, with the height of its centre held and springs that keep its bonds from stretching far, which can raise it. A point whose layer then moved by over 0.8 Å is passed over, so the easiest way in may be lower. It lay 4.9 Å from the slab, and at -0.68 eV against the free molecule in rev-vdW-DF2. So no clear barrier over the gas was seen, but the potential may hide one further in.", "rates": {"about": "By transition-state theory, at kT/h over the highest in free energy of the top and the two sides, with no tunnelling, diffusion or count of equivalent paths. Where two fragments meet, a constant is per site, and is to be multiplied by both coverages. The adsorbate's atoms vibrate harmonically on a rigid slab, with imaginary modes and those under 50 cm⁻¹ raised to that, which understates the entropy of what is loosely bound. They leave out the layer's own vibrations and the entropy of its arrangements. The products apart have no energy here, so no rise to them is counted.", "°C": [200, 300, 400], "forward": {"rev-vdW-DF2_zero_point_change_to_the_top_eV": -0.01, "rev-vdW-DF2_prefactor_over_the_top_at_300_°C_per_s": "9.1e+12", "log10_rate_constant_per_s": {"rev-vdW-DF2": [10.4, 10.9, 11.2], "r²SCAN+rVV10": [8.0, 8.9, 9.5], "optB88-vdW": [10.6, 11.1, 11.4], "RPBE": [11.0, 11.4, 11.6], "range": [3.0, 2.5, 2.1], "range_without_RPBE": [2.6, 2.2, 1.9]}}, "from_the_gas": {"about": "Of an ideal gas that is trapped at every collision, and then either leaves or takes this step, on 15 sites a nm². It assumes a free way to where the path begins, which may be a ready hole in the layer, so the real chance may be orders of magnitude lower.", "collisions_per_site_and_s_at_10_Pa": [5800.0, 5300.0, 4900.0], "log10_chance_per_collision_if_the_way_in_is_free": {"rev-vdW-DF2": [0.0, 0.0, 0.0], "r²SCAN+rVV10": [0.0, 0.0, 0.0], "optB88-vdW": [0.0, 0.0, 0.0], "RPBE": [-0.1, -0.5, -1.1], "range": [0.1, 0.5, 1.1], "range_without_RPBE": [0.0, 0.0, 0.0]}}}, "in_rev-vdW-DF2": {"apart": {"MoF5*": "Mo to 2 Mo and 2 Si; F to 1 Si (×2); F to 1 Mo (×2)"}, "along_the_path": {"before": {"eV_against_the_top_on_the_structures_mesh": -0.22, "parting_Mo1–F2_Å": 2.12, "bonded": "Mo to 2 Mo and 2 Si; F to 1 Si (×2); F to 1 Mo (×2)"}, "top": {"eV_against_the_top_on_the_structures_mesh": 0.0, "parting_Mo1–F2_Å": 2.77, "bonded": "Mo to 2 Mo and 2 Si; F to 1 Si; F to 1 Mo (×2)"}, "after": {"eV_against_the_top_on_the_structures_mesh": -0.14, "parting_Mo1–F2_Å": 3.38, "bonded": "Mo to 2 Mo and 2 Si; F to 1 Si; F to 1 Mo (×2)"}}, "at_the_top": {"bonds_to_the_slab_Å": {"Mo1–Mo(s)": [2.61, 2.69], "Mo1–Si(s)": [2.68, 2.85], "F2–Si(s)": [1.68], "F3–Mo(s)": [2.22], "F4–Mo(s)": [2.29]}, "own_bonds_Å": {"Mo1–F3": 2.05, "Mo1–F4": 2.03, "Mo1–F5": 1.91, "Mo1–F6": 1.92}, "bader_charge_e": -1.75, "bader_charges_e": {"Mo1": 1.73, "F2": -0.87, "F3": -0.68, "F4": -0.69, "F5": -0.61, "F6": -0.63}, "work_function_eV": {"the_layer_alone": 3.42, "with_it": 4.47}, "wavenumbers_cm-1": "108i 63 81 105 140 157 167 174 184 192 220 247 289 442 472 526 543 583", "to_the_nearest_spectators_Å": ["F2–H(l) 2.22", "F6–H(l) 2.49", "F2–H(l) 2.53"], "structure_Å": "Mo1 0.00 0.00 1.68; F2 -2.73 -0.43 1.51; F3 0.31 -2.02 1.70; F4 -0.51 1.96 1.74; F5 -0.95 -0.23 3.33; F6 1.69 0.17 2.58; Mo(s) 0.25 -1.48 -0.45; Mo(s) -0.51 1.49 -0.50; Si(s) -2.16 -0.65 -0.06; Si(s) 1.90 0.63 -0.10; H(l) -2.26 -2.60 1.55; H(l) 4.17 0.05 2.60; H(l) -3.66 1.90 1.74"}}, "doubts": ["Some of these results are doubtful; see the notes after them."], "notes_on_the_results": {"doubts": ["In rev-vdW-DF2 1 of 4 starts of MoF5* on the clean face didn't stay as they were. The lowest of those became MoF4* + F*, 0.06 eV above the given state, which may be short-lived."]}, "run_times": ["a search for a fragment's layers with the learned potential PET-MAD (162 atoms): 3,865 s on 16 vCPUs (AMD EPYC).", "anneals by molecular dynamics, and relaxations with a learned potential, and not DFT (108 atoms): 82 s on one shared H100.", "relaxations with a learned potential, and not DFT (108 atoms): 1 s on one shared H100.", "rev-vdW-DF2 relaxation of a slab in our DFT code, 5 runs (108 atoms): 105 to 215 s each on 16 vCPUs (AMD EPYC).", "rev-vdW-DF2 single point on a slab in our DFT code, with a search for lower electronic states, 4 runs (108 to 114 atoms): 35 to 782 s each on 16 vCPUs (AMD EPYC, Intel Xeon).", "a search for a fragment's poses with the learned potential PET-MAD (78 atoms): 1,354 s on 16 vCPUs (AMD EPYC).", "a search for a step's saddles with the learned potential PET-MAD, 2 runs (78 to 114 atoms): 873 to 1,410 s each on 16 vCPUs (AMD EPYC).", "a search for a fragment's poses among spectators with the learned potential PET-MAD (114 atoms): 1,052 s on 16 vCPUs (AMD EPYC).", "rev-vdW-DF2 search for a saddle and its ends in our DFT code, with the learned potential PET-MAD choosing the steps (114 atoms): 421 s on 16 vCPUs (AMD EPYC).", "r²SCAN+rVV10 single point on a slab in our DFT code, with a search for lower electronic states, 2 runs (108 to 114 atoms): 130 to 173 s each on 16 vCPUs (AMD EPYC).", "optB88-vdW single point on a slab in our DFT code, with a search for lower electronic states, 2 runs (108 to 114 atoms): 80 to 141 s each on 16 vCPUs (Intel Xeon).", "RPBE single point on a slab in our DFT code, with a search for lower electronic states, 2 runs (108 to 114 atoms): 38 to 64 s each on 16 vCPUs (AMD EPYC).", "rev-vdW-DF2 force constants of an adsorbate by finite differences in our DFT code (114 atoms): 462 s on 16 vCPUs (AMD EPYC)."]}